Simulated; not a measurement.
{"material": "TiN(001) on Mo-ended SrMoO₃(001) (cubic perovskite structure)", "family": "metal films on ceramics with which they would react", "design": {"metal": "TiN(001)", "substrate": "SrMoO3(001):Mo"}, "interface": "TiN(001) on Mo-ended SrMoO₃(001) (cubic perovskite structure)", "metal_structure": "rock salt", "model": "A clean film on a clean face, at 0 K. It is strained to a common cell with at least six of its atoms to a layer, and never to a smaller one or a multiple of that, even where the two lattices match, so it usually meets the face at many different sites. The work of adhesion is the work to part them, or twice the metal's surface energy if that is less. The contact angle follows from it by the Young–Dupré equation.", "method": "r²SCAN+rVV10 with PAW at 450 eV, in the DFT code. The learned potential PET-MAD searched for the face's reconstruction and the film's placing, and DFT relaxed the lowest that it found, with the ceramic's lower half held and the film's outer layers rigid. There is no dipole correction. Each material's crystal and surface energy, and an insulator's band edges, were calculated once beforehand, and aren't among this design's timed runs.", "check_against_measurements": {"summary": "This method failed its check. On 45 pairs that would react, changes in the work of adhesion were 1.3 J/m² from those of liquid drops, mostly read at second hand, where 0.45 was allowed and predicting none gives 0.94. Under half of the large changes had the right sign. The drops' works were divided by 0.78, for temperature. A real drop lies on the products of its reaction, while this film lies on the unreacted crystal. The angle was not scored, and the height and any barrier are unchecked.", "properties": {}}, "warnings": ["This face's ending names its highest atoms, or an ionic crystal's highest cation, which needn't make up its whole outer plane.", "The film is perfectly ordered, and none of its elements is let gather at a face. Its contact angle is only formal."], "caution": "Some of these results are doubtful; see the notes after them.", "work_of_adhesion_J_per_m2": 2.14, "work_to_part_J_per_m2": 2.14, "work_to_part_before_sides_relax_J_per_m2": 4.38, "work_to_part_by_PET_MAD_J_per_m2": 1.47, "given_back_as_sides_relax_J_per_m2": {"film": 0.57, "ceramic": 1.67}, "contact_angle_degrees": 78, "metal_surface_energy_J_per_m2": 1.78, "ceramic_surface_energy_mean_of_both_faces_J_per_m2": 1.56, "first_layer_above_highest_ceramic_atom_angstrom": 1.92, "first_layer_to_nearest_ceramic_atom": {"N–Sr": {"least_angstrom": 3.8, "mean_angstrom": 4.42, "film_atoms": 8, "film_atoms_near_the_least": 1, "near_means_within_angstrom": 0.35}, "N–O": {"least_angstrom": 2.58, "mean_angstrom": 2.71, "film_atoms": 8, "film_atoms_near_the_least": 8, "near_means_within_angstrom": 0.35}, "N–Mo": {"least_angstrom": 2.01, "mean_angstrom": 2.48, "film_atoms": 8, "film_atoms_near_the_least": 5, "near_means_within_angstrom": 0.35}, "Ti–Sr": {"least_angstrom": 4.14, "mean_angstrom": 4.26, "film_atoms": 8, "film_atoms_near_the_least": 8, "near_means_within_angstrom": 0.35}, "Ti–O": {"least_angstrom": 1.99, "mean_angstrom": 2.08, "film_atoms": 8, "film_atoms_near_the_least": 8, "near_means_within_angstrom": 0.35}, "Ti–Mo": {"least_angstrom": 2.44, "mean_angstrom": 2.64, "film_atoms": 8, "film_atoms_near_the_least": 6, "near_means_within_angstrom": 0.35}}, "in_the_top_angstrom_of_a_cell_of_the_bare_face": "2 O and 1 Mo", "area_angstrom2": 78.4, "film_principal_strains": [0.0481, 0.0481], "angle_as_laid_between_film_shortest_in_plane_bond_and_face_shortest_repeat_degrees": 26.6, "k_mesh": [3, 3, 1], "crystals": ["SrMoO₃ is indexed in Pm-3m, with a = 3.961 Å, as DFT relaxed it. It started from the Materials Project's entry mp-18747, which PET-MAD relaxed first."], "structure_relaxed_by_PET_MAD": {"cell_angstrom": [[3.961, 7.922, 0.0], [-7.922, 3.961, 0.0], [0.0, 0.0, 29.313]], "elements": ["Sr", "Sr", "Sr", "Sr", "Sr", "O", "O", "O", "O", "O", "Mo", "Mo", "Mo", "Mo", "Mo", "O", "O", "O", "O", "O", "O", "O", "O", "O", "O", "Sr", "Sr", "Sr", "Sr", "Sr", "O", "O", "O", "O", "O", "Mo", "Mo", "Mo", "Mo", "Mo", "O", "O", "O", "O", "O", "O", "O", "O", "O", "O", "Sr", "Sr", "Sr", "Sr", "Sr", "O", "O", "O", "O", "O", "Mo", "Mo", "Mo", "Mo", "Mo", "O", "O", "O", "O", "O", "O", "O", "O", "O", "O", "Ti", "Ti", "Ti", "Ti", "Ti", "Ti", "Ti", "Ti", "N", "N", "N", "N", "N", "N", "N", "N", "Ti", "Ti", "Ti", "Ti", "Ti", "Ti", "Ti", "Ti", "N", "N", "N", "N", "N", "N", "N", "N", "Ti", "Ti", "Ti", "Ti", "Ti", "Ti", "Ti", "Ti", "N", "N", "N", "N", "N", "N", "N", "N", "Ti", "Ti", "Ti", "Ti", "Ti", "Ti", "Ti", "Ti", "N", "N", "N", "N", "N", "N", "N", "N"], "positions_angstrom": [[-1.969, 5.946, 5.728], [-1.969, 9.906, 5.728], [-5.93, 5.946, 5.728], [1.992, 5.946, 5.728], [-1.969, 1.985, 5.728], [-3.965, 3.96, 5.5], [-3.965, 7.921, 5.5], [3.957, 7.921, 5.5], [-0.004, 3.96, 5.5], [-0.004, 7.921, 5.5], [-3.962, 3.962, 7.504], [-3.962, 7.923, 7.504], [-0.0, 0.001, 7.504], [-0.0, 3.962, 7.504], [-0.0, 7.923, 7.504], [-1.981, 3.962, 7.519], [-1.981, 7.923, 7.519], [-5.942, 3.962, 7.519], [1.98, 3.962, 7.519], [1.98, 7.923, 7.519], [-3.961, 5.942, 7.52], [-3.961, 9.903, 7.52], [0.0, 1.981, 7.52], [0.0, 5.942, 7.52], [-3.96, 1.981, 7.52], [-1.98, 5.941, 9.514], [-1.98, 9.902, 9.514], [-5.941, 5.942, 9.514], [1.98, 5.941, 9.514], [-1.98, 1.98, 9.514], [-3.961, 3.961, 9.514], [-3.961, 7.922, 9.514], [0.0, 0.0, 9.514], [-0.0, 3.961, 9.514], [-0.0, 7.922, 9.514], [-3.959, 3.984, 11.481], [-3.992, 7.918, 11.518], [-0.001, -0.04, 11.485], [-0.005, 3.984, 11.499], [0.023, 7.925, 11.481], [-1.98, 3.968, 11.449], [-1.979, 7.915, 11.543], [-5.941, 3.974, 11.44], [1.956, 3.96, 11.475], [1.999, 7.932, 11.402], [-3.962, 5.952, 11.472], [-3.95, 9.87, 11.4], [0.005, 1.969, 11.525], [0.005, 5.958, 11.48], [-3.963, 1.993, 11.421], [-1.85, 5.99, 13.533], [-1.985, 9.937, 13.303], [-5.882, 5.96, 13.423], [1.876, 5.918, 13.847], [-1.951, 1.964, 13.276], [-4.017, 3.988, 13.498], [-4.194, 7.845, 13.564], [-7.86, 3.67, 13.442], [-0.162, 4.094, 13.519], [0.221, 8.088, 13.433], [-4.014, 4.057, 15.595], [-3.564, 7.877, 15.589], [-7.76, 3.852, 15.547], [-0.234, 3.459, 15.515], [0.124, 8.401, 15.494], [-2.157, 3.455, 15.446], [-1.893, 8.098, 14.831], [-5.918, 4.696, 15.595], [-6.471, 8.215, 15.582], [2.109, 8.091, 15.456], [-3.476, 5.93, 15.504], [-4.075, 9.781, 15.518], [-0.004, 1.794, 14.777], [-0.15, 6.481, 15.565], [-4.841, 2.25, 15.526], [-2.34, 13.203, 17.53], [-1.208, 9.961, 17.53], [-6.113, 15.25, 17.552], [-5.409, 12.074, 17.515], [-4.255, 9.366, 17.6], [0.717, 14.063, 17.592], [-8.198, 10.915, 17.49], [-2.966, 16.125, 17.592], [-0.251, 12.067, 17.613], [-7.309, 13.022, 17.493], [-4.167, 14.298, 17.448], [-3.31, 11.282, 17.53], [-2.4, 8.16, 17.471], [-5.25, 17.043, 17.606], [-6.19, 10.169, 17.648], [-1.158, 15.109, 17.555], [-1.233, 15.088, 19.633], [-0.272, 12.109, 19.595], [-5.214, 17.087, 19.657], [-4.227, 14.161, 19.584], [-3.252, 11.204, 19.598], [-2.28, 8.166, 19.593], [-7.244, 13.089, 19.612], [-6.226, 10.171, 19.68], [-2.259, 13.14, 19.595], [-1.28, 10.13, 19.593], [-6.208, 15.095, 19.614], [-5.244, 12.165, 19.606], [-4.23, 9.199, 19.64], [0.721, 14.104, 19.64], [-8.212, 11.126, 19.621], [-3.207, 16.108, 19.652], [-2.254, 13.129, 21.701], [-1.264, 10.158, 21.701], [-6.215, 15.109, 21.701], [-5.225, 12.138, 21.701], [-4.235, 9.168, 21.701], [0.716, 14.119, 21.701], [-8.196, 11.148, 21.701], [-3.244, 16.099, 21.701], [-0.274, 12.138, 21.701], [-7.206, 13.129, 21.701], [-4.235, 14.119, 21.701], [-3.244, 11.148, 21.701], [-2.254, 8.178, 21.701], [-5.225, 17.09, 21.701], [-6.215, 10.158, 21.701], [-1.264, 15.109, 21.701], [-1.264, 15.109, 23.813], [-0.274, 12.138, 23.813], [-5.225, 17.09, 23.813], [-4.235, 14.119, 23.813], [-3.244, 11.148, 23.813], [-2.254, 8.178, 23.813], [-7.206, 13.129, 23.813], [-6.215, 10.158, 23.813], [-2.254, 13.129, 23.813], [-1.264, 10.158, 23.813], [-6.215, 15.109, 23.813], [-5.225, 12.138, 23.813], [-4.235, 9.168, 23.813], [0.716, 14.119, 23.813], [-8.196, 11.148, 23.813], [-3.244, 16.099, 23.813]]}, "structure_relaxed_by_DFT": {"cell_angstrom": [[3.961, 7.922, 0.0], [-7.922, 3.961, 0.0], [0.0, 0.0, 29.313]], "elements": ["Sr", "Sr", "Sr", "Sr", "Sr", "O", "O", "O", "O", "O", "Mo", "Mo", "Mo", "Mo", "Mo", "O", "O", "O", "O", "O", "O", "O", "O", "O", "O", "Sr", "Sr", "Sr", "Sr", "Sr", "O", "O", "O", "O", "O", "Mo", "Mo", "Mo", "Mo", "Mo", "O", "O", "O", "O", "O", "O", "O", "O", "O", "O", "Sr", "Sr", "Sr", "Sr", "Sr", "O", "O", "O", "O", "O", "Mo", "Mo", "Mo", "Mo", "Mo", "O", "O", "O", "O", "O", "O", "O", "O", "O", "O", "Ti", "Ti", "Ti", "Ti", "Ti", "Ti", "Ti", "Ti", "N", "N", "N", "N", "N", "N", "N", "N", "Ti", "Ti", "Ti", "Ti", "Ti", "Ti", "Ti", "Ti", "N", "N", "N", "N", "N", "N", "N", "N", "Ti", "Ti", "Ti", "Ti", "Ti", "Ti", "Ti", "Ti", "N", "N", "N", "N", "N", "N", "N", "N", "Ti", "Ti", "Ti", "Ti", "Ti", "Ti", "Ti", "Ti", "N", "N", "N", "N", "N", "N", "N", "N"], "positions_angstrom": [[-1.969, 5.946, 5.728], [-1.969, 9.906, 5.728], [-5.93, 5.946, 5.728], [1.992, 5.946, 5.728], [-1.969, 1.985, 5.728], [-3.965, 3.96, 5.5], [-3.965, 7.921, 5.5], [3.957, 7.921, 5.5], [-0.004, 3.96, 5.5], [-0.004, 7.921, 5.5], [-3.962, 3.962, 7.504], [-3.962, 7.923, 7.504], [-0.0, 0.001, 7.504], [-0.0, 3.962, 7.504], [-0.0, 7.923, 7.504], [-1.981, 3.962, 7.519], [-1.981, 7.923, 7.519], [-5.942, 3.962, 7.519], [1.98, 3.962, 7.519], [1.98, 7.923, 7.519], [-3.961, 5.942, 7.52], [-3.961, 9.903, 7.52], [0.0, 1.981, 7.52], [0.0, 5.942, 7.52], [-3.96, 1.981, 7.52], [-1.98, 5.941, 9.514], [-1.98, 9.902, 9.514], [-5.941, 5.942, 9.514], [1.98, 5.941, 9.514], [-1.98, 1.98, 9.514], [-3.961, 3.961, 9.514], [-3.961, 7.922, 9.514], [0.0, 0.0, 9.514], [0.0, 3.961, 9.514], [0.0, 7.922, 9.514], [-3.968, 3.992, 11.464], [-3.982, 7.922, 11.492], [-0.006, -0.035, 11.466], [-0.009, 3.982, 11.48], [0.025, 7.917, 11.462], [-1.989, 3.962, 11.442], [-1.972, 7.909, 11.527], [-5.95, 3.983, 11.429], [1.957, 3.963, 11.454], [1.996, 7.934, 11.352], [-3.962, 5.96, 11.448], [-3.945, 9.874, 11.361], [-0.001, 1.972, 11.521], [-0.001, 5.953, 11.438], [-3.978, 1.992, 11.434], [-1.856, 5.961, 13.513], [-2.007, 9.942, 13.28], [-5.876, 6.032, 13.431], [1.858, 5.899, 13.822], [-1.969, 1.948, 13.26], [-4.032, 4.028, 13.458], [-4.128, 7.895, 13.486], [-7.921, 3.665, 13.39], [-0.133, 4.089, 13.472], [0.251, 7.996, 13.391], [-4.039, 4.06, 15.585], [-3.516, 7.906, 15.544], [-7.755, 3.847, 15.522], [-0.238, 3.46, 15.482], [0.154, 8.354, 15.48], [-2.17, 3.485, 15.395], [-1.833, 8.061, 14.806], [-5.936, 4.647, 15.486], [-6.384, 8.079, 15.513], [2.101, 8.085, 15.401], [-3.522, 5.963, 15.448], [-4.09, 9.784, 15.436], [-0.037, 1.771, 14.764], [-0.132, 6.414, 15.525], [-4.742, 2.208, 15.42], [-2.28, 13.139, 17.484], [-1.145, 10.072, 17.462], [-6.097, 15.241, 17.485], [-5.39, 12.068, 17.447], [-4.213, 9.357, 17.516], [0.688, 14.098, 17.511], [-8.183, 10.918, 17.432], [-2.939, 16.09, 17.508], [-0.254, 12.094, 17.583], [-7.265, 13.067, 17.468], [-4.168, 14.303, 17.435], [-3.24, 11.245, 17.493], [-2.412, 8.167, 17.442], [-5.299, 17.066, 17.591], [-6.178, 10.156, 17.605], [-1.194, 15.051, 17.578], [-1.21, 15.066, 19.602], [-0.297, 12.061, 19.567], [-5.237, 17.096, 19.607], [-4.21, 14.154, 19.526], [-3.214, 11.198, 19.558], [-2.254, 8.201, 19.517], [-7.241, 13.108, 19.567], [-6.211, 10.155, 19.639], [-2.25, 13.134, 19.547], [-1.274, 10.132, 19.544], [-6.202, 15.098, 19.559], [-5.229, 12.16, 19.547], [-4.215, 9.194, 19.573], [0.731, 14.112, 19.582], [-8.204, 11.129, 19.56], [-3.193, 16.098, 19.583], [-2.244, 13.125, 21.642], [-1.254, 10.154, 21.642], [-6.205, 15.105, 21.642], [-5.214, 12.134, 21.642], [-4.224, 9.164, 21.642], [0.727, 14.115, 21.642], [-8.185, 11.144, 21.642], [-3.234, 16.095, 21.642], [-0.263, 12.134, 21.642], [-7.195, 13.125, 21.642], [-4.224, 14.115, 21.642], [-3.234, 11.144, 21.642], [-2.244, 8.173, 21.642], [-5.214, 17.086, 21.642], [-6.205, 10.154, 21.642], [-1.254, 15.105, 21.642], [-1.254, 15.105, 23.754], [-0.263, 12.134, 23.754], [-5.214, 17.086, 23.754], [-4.224, 14.115, 23.754], [-3.234, 11.144, 23.754], [-2.244, 8.173, 23.754], [-7.195, 13.125, 23.754], [-6.205, 10.154, 23.754], [-2.244, 13.125, 23.754], [-1.254, 10.154, 23.754], [-6.205, 15.105, 23.754], [-5.214, 12.134, 23.754], [-4.224, 9.164, 23.754], [0.727, 14.115, 23.754], [-8.185, 11.144, 23.754], [-3.234, 16.095, 23.754]]}, "notes_on_the_results": {"known_limit": "The work to part is the strained film's, while the metal's surface energy is the unstrained one. The contact angle, the cap on the work of adhesion and any interface energy therefore mix the two, and may be biased where the strain changes the film's area by over 5%, as it does in this cell. The size of that bias wasn't calculated. There is no Hubbard U, and no spin unless the metal is a magnet, so the oxide's metal ions at the cut face may be poorly described. ", "warnings": ["By PET-MAD's energies of known phases, these two would react, by 0.19 eV an atom. This is their contact before any new phase has grown."]}, "run_times": ["search of a film's placings with PET-MAD (139 atoms): 136 s on 16 vCPUs (Intel Xeon).", "r²SCAN+rVV10 relaxation of a slab, 5 runs (64 to 139 atoms): 49 to 860 s each on 16 vCPUs (AMD EPYC)."]}